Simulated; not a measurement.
{"formula": "MgPt3Cu2", "space_group": "Cmmm", "property": "orbital make-up of the electronic states", "method": {"name": "r²SCAN, with Löwdin's projections of the states", "program": "our DFT code", "known_error": "In our tests on 61 crystals, our DFT code and VASP agreed within 0.05 eV on a centre and 1 point on a share nine times in ten, but another choice of orbitals often changes a share by 10 to 60% of itself, and typically moves a centre by 0.1 eV, or by 0.3 for an early metal's d and 0.7 for a metal's p."}, "notes": ["Our DFT code projects the states on free atoms' orbitals, made orthogonal by Löwdin's method, and our own script averages over energy, so counts and shares are approximate.", "A shell's centre is the mean energy of the middle 80% of its filled states, over all its element's atoms, and its marks are the means around their 10% and 90% points. Its count includes its share of the bonds, so a formally empty shell has one too.", "Energies are from the Fermi level, and states are counted down to −12 eV. A shell may have gaps between its marks, so its centre is a mean and needn't be a level. Weight in a distant band can pull a mark far out, and the centre too.", "Densities of states are of both spins, and are converged to about 5%, except beside narrow peaks and in dips. Those at the Fermi level are averaged over about 0.1 eV, so beside a steep edge they take in its tail.", "The rest of the states lies in shells that aren't named, such as most elements' outer s, or in no orbital, as between the atoms. Most metals' empty p shells aren't projected on, so their neighbours' counts and shares take in part of that weight.", "These states are calculated without spin–orbit coupling, which would split Pt 5d."], "values": {"filled_shells": {"Pt 5d": {"electrons_per_atom": 9.2, "centre_eV": -2.99, "lower_mark_eV": -5.2, "upper_mark_eV": -0.8}, "Cu 3d": {"electrons_per_atom": 9.7, "centre_eV": -2.33, "lower_mark_eV": -4.2, "upper_mark_eV": -0.9}}, "states_at_the_fermi_level_per_eV_per_atom": 0.4, "mean_states_per_eV_per_atom_in_ranges_from_the_fermi_level": {"−1.5 to 0 eV": 1.33, "−0.3 to 0 eV": 0.48, "0 to 0.3 eV": 0.34, "0 to 1.5 eV": 0.26}, "shares_at_the_fermi_level_percent": {"Pt 5d": 46, "Cu 3d": 20, "the rest": 33}, "states_at_the_fermi_level_per_eV_per_atom_of_its_element": {"Pt 5d": 0.37, "Cu 3d": 0.25}}, "structure": {"cell": {"a": 3.97, "b": 11.833, "c": 7.196}, "sites": [["Mg", "4i", 0, 0.1594, 0], ["Pt", "4k", 0, 0, 0.263], ["Pt", "8n", 0, 0.3345, 0.2557], ["Cu", "2b", 0.5, 0, 0], ["Cu", "2c", 0.5, 0, 0.5], ["Cu", "4j", 0, 0.1705, 0.5]], "relaxed_in": "r²SCAN", "starting_structure": "a calculated one from the Alexandria database"}, "ground_state": {"method": "r²SCAN", "program": "our DFT code", "energy_above_hull_meV_per_atom": 30, "magnetic_order": "none"}, "notes_on_the_results": {"notes": ["Within 1.5 eV of the Fermi level the density of states, per eV and atom and averaged over about 0.1 eV, is highest (2.29) at the lower end of that range. Within 1.5 eV of the Fermi level it is lowest (0.19) at the upper end of that range."]}, "run_times": {"this_property": ["Our DFT code, r²SCAN single point with density of states (12 atoms, 500 k-points, 2,916-point k-mesh for the density of states): 51 s on 16 vCPUs (AMD EPYC)."]}}